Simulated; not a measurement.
{"formula": "MnRh2Ir", "space_group": "I4/mmm", "property": "plasma frequency and Fermi velocity", "method": {"name": "r²SCAN", "program": "The DFT code and BoltzTraP2 26.3.1", "known_error": "In our tests on 28 metals, its plasma frequencies missed the measured ones by 13% in the median and were mostly too high, most of all in the magnets Fe and FeSn, at 1.7 and 2.6 times the measured."}, "notes": ["BoltzTraP2 interpolated the bands from 1105 irreducible k-points. The sums over the Fermi surface are at 300 K, without spin–orbit coupling. The plasma frequency is Drude's, unscreened. All electrons are taken to have one mean free path λ, which isn't calculated. Correlations that make electrons heavier are left out.", "These are the figures of the magnetic order that is given, and can change much with that order.", "The remaining notes are on the crystal's structure and ground state.", "r²SCAN can give a metal moments that are too large, or that the real one lacks, and can choose the wrong order."], "structure": {"cell": {"a": 3.798, "c": 7.654}, "sites": [["Mn", "2a", 0, 0, 0], ["Rh", "4d", 0, 0.5, 0.25], ["Ir", "2b", 0, 0, 0.5]], "relaxed_in": "r²SCAN", "starting_structure": "a calculated one from the Alexandria database"}, "values": {"plasma_frequency_eV": 4.45, "rms_fermi_velocity_1e5_m_per_s": 3.54, "resistivity_times_mean_free_path_1e-16_ohm_m2": 10.8, "lowest_plasma_frequency_eV": 2.17, "highest_plasma_frequency_eV": 5.23, "resistivity_times_mean_free_path_along_best_axis_1e-16_ohm_m2": 8.2, "resistivity_times_mean_free_path_along_worst_axis_1e-16_ohm_m2": 29.2}, "ground_state": {"method": "r²SCAN", "program": "dft", "energy_above_hull_meV_per_atom": 2, "magnetic_order": "antiferromagnetic"}, "notes_on_the_results": {"notes": ["The plasma frequency is 5.23 eV in the ab plane and 2.17 along c, with a root mean square of 4.45. On their own k-mesh, these sums have 0.83 states per eV and atom at the Fermi level.", "The resistivity times λ is 8.20 × 10⁻¹⁶ Ω m² in the ab plane and 29.2 along c, with a harmonic mean of 10.8."]}, "run_times": {"this_property": ["r²SCAN single point with band energies, 8 runs (8 atoms, 810 k-points, spin-polarised): from 11 s (bands at 75 k-points) to 35 s (bands at 552 k-points) on 16 vCPUs, summing to 3.1 min.", "BoltzTraP2, band interpolation and Boltzmann transport, 4 runs (8 atoms, 20 bands): from 7 s (75 irreducible k-points) to 18 s (1,105 irreducible k-points) on 4 vCPUs (AMD EPYC), summing to 48 s.", "Together these used 52 vCPU-minutes."]}}